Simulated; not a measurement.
{"formula": "Ba2Ag3ZnAl4", "space_group": "P-4m2", "property": "relaxed structure and formation energy", "method": {"name": "r²SCAN", "program": "dft", "known_error": "On alloys and other crystals with few anions or none in our tests, it missed measured formation enthalpies by 0.05 eV per atom and volumes by 1.5% on average. Its competing phases and elements may have used any of our builds. Put on one zero, their energies agreed within 0.13 meV per atom in nine of ten, but about one magnetic run in fifty ended in another state."}, "notes": ["A learned potential took the relaxation's first steps, and DFT finished it. No distortion of lower symmetry was looked for, except any that an order of spins or orbitals brings, so the crystal may be unstable against one.", "The hull is built from a list of measured and predicted phases of these elements, in the same method. Most of those were relaxed by a learned potential and then loosely by DFT, which in a few left the potential's cell as it was.", "In our tests the cohesive energies of 22 transition metals missed by 0.4 eV per atom on average, and a compound carries its elements' errors in proportion.", "The states at the Fermi level are averaged over about 0.1 eV.", "A label such as Ag1 counts that element's sites, in the structure's order.", "The formation energy is relative to bcc Ba, fcc Ag, hcp Zn and fcc Al.", "Our list of phases has no other structure of this formula, so none was compared."], "values": {"formation_energy_eV_per_atom": -0.215, "energy_above_hull_meV_per_atom": 86, "cohesive_energy_eV_per_atom": 3.07, "band_gap_eV": 0.0, "states_at_fermi_level_per_eV_per_atom": 0.63, "unenhanced_sommerfeld_coefficient_mJ_per_K2_per_mol_of_atoms": 1.48, "density_g_per_cm3": 5.46, "volume_Å3_per_atom": 23.47, "magnetic_order": "none", "dimensions_of_bonding": 3, "is_polar": false, "nearest_neighbours_Å": {"Ag–Al": 2.66, "Zn–Al": 2.66, "Ba–Ag": 3.54}, "neighbours": {"Ba": "6 Ag (4 at 3.54 and 2 at 3.57 Å), 8 Al (4 at 3.55 and 4 at 3.63 Å) and 2 Zn at 3.57 Å", "Ag1": "4 Al at 2.66 Å, 4 Zn at 3.25 Å and 4 Ba at 3.57 Å", "Ag2": "5 Al (4 at 2.70 and 1 at 2.81 Å) and 4 Ba at 3.54 Å", "Zn": "4 Al at 2.66 Å, 4 Ag at 3.25 Å and 4 Ba at 3.57 Å [distorted cuboctahedron]", "Al1 and Al2": "4 Ag at 2.70 Å, 4 Al at 3.25 Å and 4 Ba at 3.63 Å", "Al3": "3 Ag (2 at 2.66 and 1 at 2.81 Å), 2 Zn at 2.66 Å and 4 Ba at 3.55 Å"}, "lowest_mixture_of_other_formulas": [{"formula": "Ba2Ag5Al5", "space_group": "Amm2", "share_of_atoms": 0.72, "formation_energy_eV_per_atom": -0.306, "structure_is_from": "the Materials Project"}, {"formula": "Ba7Al10", "space_group": "R-3m", "share_of_atoms": 0.134, "formation_energy_eV_per_atom": -0.299, "structure_is_from": "the Materials Project"}, {"formula": "Ba2Zn9Al", "space_group": "C2", "share_of_atoms": 0.129, "formation_energy_eV_per_atom": -0.272, "structure_is_from": "our own calculations"}, {"formula": "BaZnAl3", "space_group": "I4mm", "share_of_atoms": 0.018, "formation_energy_eV_per_atom": -0.29, "structure_is_by_analogy": true}], "energy_above_that_mixture_meV_per_atom": 86}, "structure": {"cell": {"a": 4.603, "c": 11.08}, "sites": [["Ba", "2g", 0, 0.5, 0.2469], ["Ag", "1a", 0, 0, 0], ["Ag", "2g", 0, 0.5, 0.6269], ["Zn", "1b", 0.5, 0.5, 0], ["Al", "1c", 0.5, 0.5, 0.5], ["Al", "1d", 0, 0, 0.5], ["Al", "2g", 0, 0.5, 0.8802]], "relaxed_in": "r²SCAN", "before_relaxation": {"source": "a calculated one from the Alexandria database", "space_group": "P-4m2", "cell": {"a": 4.618, "c": 11.18}, "sites": [["Ba", "2g", 0, 0.5, 0.2474], ["Ag", "1a", 0, 0, 0], ["Ag", "2g", 0, 0.5, 0.6274], ["Zn", "1b", 0.5, 0.5, 0], ["Al", "1c", 0.5, 0.5, 0.5], ["Al", "1d", 0, 0, 0.5], ["Al", "2g", 0, 0.5, 0.8776]]}}, "notes_on_the_results": {"notes": ["No lower state came from starting with parallel spins."]}, "run_times": {"relaxation_and_ground_state": ["The learned potential PET-MAD, first guess at the structure, which DFT may not use (10 atoms): 14 s on 4 vCPUs (AMD EPYC).", "r²SCAN single point, 5 runs (10 atoms): from 14 s (128 k-points, light settings) to 40 s (128 k-points, spin-polarised, light settings) on 4 vCPUs (Intel Xeon), summing to 2.3 min.", "r²SCAN relaxation (10 atoms, 192 k-points, 4 steps): 9 s on 16 vCPUs (Intel Xeon).", "r²SCAN single point with band energies (10 atoms, 196 k-points, bands at 111 k-points): 13 s on 16 vCPUs (Intel Xeon).", "Together these used 16 vCPU-minutes."]}}